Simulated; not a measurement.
{"formula": "Tl2MnTi2S6", "space_group": "C2/m", "property": "effective masses", "method": {"name": "r²SCAN without spin–orbit coupling or phonons, as the bare bands' conductivity masses, averaged over each edge's carriers at 300 K", "program": "The DFT code and BoltzTraP2 26.3.1", "known_error": "We have no test on magnets, whose masses depend strongly on the functional."}, "notes": ["A carrier's mass is the harmonic mean over directions.", "The distance to the next band is the least at one k-point, among the states within 0.1 eV of the edge.", "A density-of-states mass is that of one band with both spins which would hold as many carriers.", "The moments are held in their order, which a real crystal may have lost at 300 K. Another order, even of nearly the same energy, can halve or double a heavy mass.", "Coordinates of k are in the reciprocal axes of the conventional cell.", "The remaining notes are on the crystal's structure and ground state.", "r²SCAN can choose the wrong magnetic order, or give one to a crystal that really has none."], "caution": "Some of these results are doubtful; see the notes after them.", "structure": {"cell": {"a": 6.193, "b": 10.749, "c": 7.757, "beta": 104.83}, "sites": [["Tl", "4g", 0, 0.1636, 0], ["Mn", "2c", 0, 0, 0.5], ["Ti", "4h", 0, 0.3331, 0.5], ["S", "4i", 0.2887, 0, 0.3174], ["S", "8j", 0.2316, 0.1728, 0.6829]], "relaxed_in": "r²SCAN", "starting_structure": "a calculated one from the Alexandria database"}, "values": {"electron_mass_mₑ": 1.2, "electron_masses_by_direction_mₑ": {"at 3° from a": 0.82, "across that direction": 1.6}, "electron_density_of_states_mass_mₑ": 2.1, "effective_density_of_conduction_states_at_300_K_per_cm3": 7.7e+19, "conduction_bottom_at": "zone-boundary point k = (0, 1, 0.5)", "distance_to_the_next_conduction_band_of_its_spin_eV": 0.02, "distance_to_the_conduction_bottom_of_the_other_spin_eV": 0.01, "hole_mass_mₑ": 0.73, "hole_masses_by_direction_mₑ": {"along b": 0.42, "at 4° from a": 0.77, "at 4° from the normal to the ab plane": 2.5}, "hole_density_of_states_mass_mₑ": 1.1, "effective_density_of_valence_states_at_300_K_per_cm3": 2.8e+19, "valence_top_at": "zone-boundary point k = (0.5, 0.5, 0)", "distance_to_the_next_valence_band_of_its_spin_eV": 0.17, "distance_to_the_valence_top_of_the_other_spin_eV": 0.29}, "ground_state": {"method": "r²SCAN", "program": "dft", "energy_above_hull_meV_per_atom": 12, "magnetic_order": "ferromagnetic"}, "notes_on_the_results": {"notes": ["HSE06 puts the valence top at zone-boundary point k = (0, 0, 0.5), so the holes' masses may differ from these.", "The gap of these bands, 0.42 eV, is well under HSE06's, 1.14, but HSE06 can overstate the gaps of such compounds, so either may be the nearer.", "The real crystal may be a metal, without these band edges.", "The remaining notes are on the crystal's structure and ground state.", "Without a U, the gap in r²SCAN of a compound with moments on an open d shell can be several times too narrow."]}, "run_times": {"this_property": ["r²SCAN single point with band energies, 5 runs (11 atoms, 192 k-points, spin-polarised): from 19 s (bands at 259 k-points) to 42 s (bands at 280 k-points) on 16 vCPUs, summing to 2.5 min.", "BoltzTraP2, band interpolation and Boltzmann transport (11 atoms, 10 bands, 571 irreducible k-points): 6 s on 4 vCPUs (Intel Xeon).", "Together these used 41 vCPU-minutes."]}}